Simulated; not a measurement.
{"formula": "CaTe2O5", "space_group": "P2_1/c", "property": "point defect", "of": {"defect": "O vacancy", "site": ["O", "4e", 0.4779, 0.6066, 0.0909]}, "method": {"name": "r²SCAN supercell at one k-point, searched from several starting structures in PBEsol, corrected for its size, and set against HSE06's band edges", "program": "VASP 6.6.1, with our DFT code for the band edges and the permittivity, and pydefect 0.10.1 for the correction", "known_error": "Seven anion vacancies' levels were 0.6 eV from measured ones on average; formation energies were 0.5 eV off for Schottky and Frenkel pairs, nearly all in halides, and a like calculation of neutral oxygen vacancies was 0.8 eV off."}, "notes": ["The remaining notes are on the crystal's structure and ground state.", "The gap in r²SCAN is typically 20 to 30% too narrow, by our tests."], "caution": "Some of these results are doubtful; see the notes after them.", "structure": {"cell": {"a": 9.469, "b": 5.735, "c": 11.093, "beta": 114.76}, "sites": [["Ca", "4e", 0.0221, 0.2012, 0.1396], ["Te", "4e", 0.2612, 0.6809, 0.2215], ["Te", "4e", 0.3492, 0.143, 0.4901], ["O", "4e", 0.1171, 0.6428, 0.5866], ["O", "4e", 0.1391, 0.511, 0.2855], ["O", "4e", 0.2043, 0.522, 0.8453], ["O", "4e", 0.2253, 0.0883, 0.5977], ["O", "4e", 0.4779, 0.6066, 0.0909]], "relaxed_in": "r²SCAN", "starting_structure": "a measured one from the Crystallography Open Database"}, "values": {"host_band_gap_eV": 4.72, "stable_charges": [2, 0], "further_charges_may_be_stable": true, "transition_levels": [{"charges": "+2/0", "above_valence_band_eV": 2.3, "below_conduction_band_eV": 2.41}], "formation_energy_with_fermi_level_at_valence_band_top_eV": {"+2": -3.4, "+1": -0.85, "0": 1.21}, "formation_energy_with_fermi_level_in_mid_gap_eV": 1.21, "growth_for_these_energies": {"favours_the_defect": "most", "chemical_potentials_from_elements_at_0_K_eV": {"O": -1.68}, "in_equilibrium_with": ["elemental Te", "solid Ca₄Te₅O₁₄ from the Materials Project"]}, "opposite_growth": {"chemical_potentials_from_elements_at_0_K_eV": {"O": -1.1}, "in_equilibrium_with": ["O₂ gas at 1000 K and 1 bar"], "adds_to_formation_energy_eV": 0.57}, "capture_of_a_carrier": {"charge_before": 1, "captures": "hole", "zero_phonon_line_eV": 2.55, "relaxation_energy_eV": 2.14, "mean_phonon_energy_meV": 32, "huang_rhys_factor": 67.2, "classical_barrier_to_nonradiative_capture_eV": 0.02, "emission_peak_if_radiative_eV": null, "emission_width_at_300_K_eV": null}}, "ground_state": {"method": "r²SCAN", "program": "our DFT code", "energy_above_hull_meV_per_atom": 0, "magnetic_order": "none"}, "notes_on_the_results": {"notes": ["Charges from +2 to 0 were calculated, in a supercell of 64 atoms whose images lie 11.1 Å apart. There, at one mean-value k-point, away from Γ, VASP relaxed nine defect structures with PBEsol, and then, with r²SCAN, the best at each charge that the defect held. A relaxation stops, often at its first step in the second functional, once it is predicted to gain under 4 meV more in the first or 8 meV in the second, and that gain is counted. One that runs out of steps may have up to 50 meV left. The size correction (after Kumagai and Oba) uses a static permittivity of 8.5 to 19.4 by axis. Of three sites it is on the one that is lowest at a charge of +2, by 0.71 and 0.72 eV in PBEsol. Its other charges were started only there, and on another site its levels may differ. Of the five sites that O has, only three were calculated.", "Aligned by the mean electrostatic potential, HSE06's valence-band top lies 0.56 eV below r²SCAN's, and its conduction-band bottom 0.28 eV above r²SCAN's, whose gap is 3.87 eV with the supercell's settings. These values leave out spin–orbit coupling, which hardly changes the ground state's gap. Unless it is said below, a deep level stays put while those edges move, so its depth changes by that edge's shift.", "The level (+2/0) takes more than one electron at once (negative U), and there the charge +1 lies 0.25 eV higher.", "At a charge of +2, its 2 nearest Te (at first 1.91 to 2.18 Å away) move by 0.1 to 0.5 Å outwards. At a charge of 0, its 2 nearest Te (at first 1.91 to 2.18 Å away) move by up to 0.1 Å outwards and 0.2 Å inwards.", "At a charge of +1 the defect can capture a hole from the valence-band top, which frees 2.55 eV. The atoms then move, by 7.2 amu^½ Å in mass-weighted distance, and give 2.14 eV to phonons, so the emission peaks at 0.41 eV. Of that relaxation, 0.41 eV is the correction for the cell's size, mostly for the ions' polarisation beyond it. The motion and its forces are only those within the cell. By the forces that set off that motion, the phonons' mean energy is 32 meV, and so the Huang–Rhys factor is 67. That makes the band 0.61 eV wide at half its height in the cold, and 0.83 eV at 300 K. The two states' parabolas cross 0.02 eV up, which is the classical barrier to capture without light. Any error in HSE06's gap passes into these energies. This capture is at the level (+2/+1), 2.55 eV above the valence-band top and 2.16 eV below the conduction-band bottom. That isn't among the levels above, since the state at a charge of +1 misses being stable by 0.25 eV where it comes nearest. In that state, with one unpaired electron and 52% of the atoms' spin on one Te, its 2 nearest Te (at first 1.91 to 2.18 Å away) move about 0.1 Å outwards. Stiff modes rule the phonons' mean energy, so the Huang–Rhys factor is a lower bound. By these energies so much of what the capture frees goes to phonons that it would hardly give light, so its peak and width are only for information. The hole is taken from its band's edge, though by this method it first traps itself in this crystal, by 0.78 eV, which would lower the zero-phonon line by as much. In our tests in GaN, this method's emission peaks were 0.15 to 0.9 eV too low.", "No run was made at a negative charge, since the search stops where PBEsol shows no level of the defect's own for more electrons, so such a state isn't ruled out.", "O₂ is taken as no richer than at 1000 K and 1 bar, and all else is at 0 K. With the Fermi level less than 1.70 eV above the valence-band top its energy is below zero, so it would form until it had pushed the Fermi level back.", "HSE06 often makes so wide a gap too narrow, by a few tenths of an eV or, in the widest, by over 2 eV, so levels may lie further from one edge or both than is given, and one just inside the true gap may be missed. The edges' error also passes into the formation energies of charged states, and of those with a shallow or localised carrier."]}, "run_times": {"this_property": ["Our DFT code, r²SCAN single point (32 atoms, 16 k-points): 23 s on 4 vCPUs (Intel Xeon 6975P-C).", "Our DFT code, HSE06 single point with band energies (32 atoms, 12 k-points, bands at 1 k-point): 3.1 min on 16 vCPUs (AMD EPYC).", "Our DFT code, r²SCAN single point with band energies (32 atoms, 45 k-points, bands at 4 k-points): 37 s on 16 vCPUs (Intel Xeon).", "Our DFT code, r²SCAN DFPT Γ-point phonons, permittivity and Born charges with their ground state (32 atoms, 16 k-points, further k-points of its own for the field's response): 2.4 min on 16 vCPUs (Intel Xeon).", "pydefect, finite-size charge corrections, 10 runs: 2 to 3 s each on 4 vCPUs, summing to 21 s.", "Its runs, timed or not, include those on the perfect crystal, and any on an element, but not those behind its hull of competing phases."]}}